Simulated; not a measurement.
{"film": "amorphous In–Ga–Zn oxide (In:Ga:Zn = 2:3:1)", "defect": "one N in place of an O", "series": "N atoms in place of O in amorphous In–Ga–Zn oxide (In:Ga:Zn = 2:3:1), from site to site", "method": "Plane-wave PAW DFT in our DFT code, at the one k-point (¼, ¼, ¼) and at the film's own fixed lattice. r²SCAN found the structures, with the middle of a smooth cutoff at 330 eV in the searches and then at 540 eV. HSE06, DD-PBE0 and HISS are single points at those structures, at 510 eV. DD-PBE0 has 1/ε∞ = 0.282 of exact exchange, by the film's calculated ε∞, and HISS is a double range-separated hybrid. An even number of electrons was relaxed without spin, and then tested for a lower magnetic state in r²SCAN, but not in the hybrids. \"HSE06, relaxed\" is no single point, but has each structure converged again in HSE06. At each charge DFT relaxed starting structures about the site. Where a first round of those gave a form of the wanted sort, with an even number of electrons, a learned potential proposed more. The lowest form of that sort was taken, which needn't be the lowest in the cell. Where hops were searched, it then settled, step by step, into any lower minimum that it reaches with its charge kept, either over less than 0.2 eV or, if that minimum is no hop away, by a way no higher than its lowest hop. The film wasn't annealed about it. At −1 it's the ion N³⁻ at the chosen O's site, or within 2.5 Å of it. At 0 that N has one hole, and at +1 it's bonded to a neighbouring O, wherever the two then lie. A lone N with two holes, or one that is bonded to several O, wasn't searched. A single hole counts as trapped if two atoms have at least 0.45 of its spin in r²SCAN, by Hirshfeld's moments. r²SCAN tends to spread a hole, and to distort the film too little about it. It may find none where a hybrid would, and the hybrids' single points may bind one too weakly. That, or a missed form, would make the correlation energy U too low. A formation energy has the Fermi level at the same method's conduction edge, counts N from ½N₂ and O from ½O₂ at rest, and has Kumagai and Oba's correction for a charge's images. A level (q/q′) is the Fermi level at which those charges' lowest forms tie. Unless they say otherwise, levels are counted from the same method's conduction edge in the perfect cell, with its atoms at rest, so a positive one is in the band. The valence edge is that cell's highest filled level, and a level under it means that the holes would rather be in the band. Two charges' forms may lie at different places, and what is calculated from both then includes the energy of that move. The edges are from a 2×2×2 mesh through Γ. Electrons that spread over more than a quarter of the atoms are the band's, and give no value. Atoms' charges and spins, lengths and harmonic wavenumbers are r²SCAN's, the last with all but the defect's own atoms held. A free energy adds the ideal gases, those atoms' modes and an O₂'s spin states, less the chosen O's three modes for each O of the film that those atoms include or replace, and no other change in the film's vibrations or edges. To see whether the glass itself had relaxed, each of r²SCAN's forms was undone and relaxed, which can miss a gain. A form one hop away wasn't, and may include one. It's the end of a hop that was recorded, and others may end lower. In, Ga and Zn count as bonded to O, F or N within 2.65, 2.35 and 2.5 Å, and to Cl within 0.35 more. Two anions are bonded within 2.1 Å, or 2.3 with Cl. A metal's count of O leaves out an added O₂. Its bond to O is broken or made if it passes that length by 0.15 Å on both sides. Coordinates are in Å from the middle of the defect's anions, or from the O that has most of a lone hole, as are a form's distances to the chosen site and to other forms. The film's change leaves out any atom that is added or taken out, with its bonds.", "film's_making": "The film is modelled by 8 cubic, periodic and stoichiometric cells of 174 atoms, with no surface and no hydrogen of their own. A learned potential cooled each from a melt, at 10 K/ps from 1,900 to 700 K, at no pressure. r²SCAN relaxed the cells to zero pressure, though a cube keeps a shear stress of about 1 GPa, and aged them: it put a vacancy (neutral, and +2) or a proton at each O, or a hydride beside each metal atom, relaxed, undid that and relaxed again, and kept any form that was over 0.04 eV lower with no O–O or metal–metal bond. A wider search can still find lower ones. A sputtered or ALD film isn't made so, and its structure may differ.", "known_errors": "At 30 sites of ten such defects in three compositions, r²SCAN's search was repeated with up to twice the starts and other random shakes. Of their 55 forms, 51 kept their energy within 0.05 eV. The other four differed by 0.3 to 0.5 eV (20 to 35% of r²SCAN's mean gap), two each way, so a search can miss a lower form. In cells four times as large, relaxed again in r²SCAN at the lower cutoff and with no new search, 55 formation energies moved by 0.13 eV, and 39 levels by 0.12 (root mean squares; both about 9% of that gap). Those of charged added O, of two holes and of two trapped electrons moved by up to 0.5. At the same structures, 16 r²SCAN levels differed in VASP by 0.04 eV, and 47 formation energies by 0.08 (root mean squares; 3 and 6% of that gap). From each method's conduction edge, 27 two-electron levels of added O, and of N, F or Cl in an O's place, lay on average 0.60 eV higher in r²SCAN than in the RPA with G₀W₀'s edge, and 0.42 higher in HSE06 (20 and 14% of G₀W₀'s gap). DD-PBE0's and HISS's differed from the RPA's by 2 and 4% of it (root mean squares).", "lab_check": "No energy or level of this defect in an amorphous film was compared with a measurement, so those and their trends with composition are unchecked. In crystals, the enthalpies of making Zn₃N₂, GaN and InN from their metals' oxides and N₂, with O₂ given off, were compared with measured ones, at 298 K and with r²SCAN's harmonic modes. HSE06's were 8% too low (0.39 eV for each N; a root mean square), which misses our bar of 0.2 eV, DD-PBE0's 8%, r²SCAN's 6% and HISS's 3%. HSE06's changes between metals were off by 22% of the measured changes, within our bar of 50%. In crystalline ZnO, the (0/−1) level's depth under the conduction edge was compared with a measured optical threshold. HSE06's was 45% too shallow (0.95 eV), which misses our bar of 0.3 eV, r²SCAN's 72%, DD-PBE0's 30% and HISS's 27%, though a threshold can overstate a level's depth. There HSE06 puts most of the neutral form's hole on N, as is observed. The level's change between oxides is unchecked. HSE06's gap of amorphous InGaZnO₄ is 21% under measured ones, and DD-PBE0's and HISS's are 8 to 9% over.", "cell": {"atoms": "In24 Ga36 Zn12 O102", "side_Å": 12.92, "film's_density_g/cm³": 5.81}, "site": "cell 8, site 117 (In2Ga2), an O that was chosen at random, apart from its cell's others", "that_O_in_the_perfect_film": {"its_metals_(and_how_many_O_each_has)": "Ga at 1.95 Å (5 O), Ga at 2.12 Å (5 O), In at 2.13 Å (7 O), In at 2.30 Å (6 O)", "Bader_charge_e": -1.33, "electron's_potential_energy_over_the_mean_at_O_eV": -0.17, "atoms_within_3.5_Å_of_it_xyz": "O 0.00 0.00 0.00; Ga -1.19 1.44 0.57; Ga 1.00 -0.09 -1.87; In 1.63 0.60 1.23; In -0.58 -2.22 -0.07; O 0.08 -1.73 -1.99; O 2.39 0.88 -1.10; O -2.09 0.31 1.89; O -0.24 1.06 -2.68; O -0.17 2.23 1.90; O 0.78 -0.71 2.80; O -0.73 2.89 -0.60; O -2.48 -1.53 -1.16; Zn -1.64 -0.41 -2.68; Ga -1.04 -0.77 2.97; O -1.32 -2.38 1.87; O -2.89 1.61 -0.28; O 1.24 -3.05 0.90"}, "cell's_gap_eV": {"r²SCAN": 1.4, "HSE06": 2.5, "DD-PBE0": 3.52, "HISS": 3.47, "HSE06, relaxed": 2.58}, "calculated_static_permittivity_in_the_correction": 12.9, "charges": [{"charge": "+1", "starting_structures": "33, of which 1 shared their charge with a band, or had no bond to hold it", "it_is": "N bonded to an O", "bonds": ["O–N at 1.529 Å"], "its_anions": [{"atom": "O", "its_metals_(and_how_many_O_each_has)": "Ga at 1.91 Å (5 O), In at 2.13 Å (5 O), Zn at 2.17 Å (5 O)", "Bader_charge_e": -0.92}, {"atom": "N", "its_metals_(and_how_many_O_each_has)": "Ga at 1.98 Å (4 O), In at 2.13 Å (5 O), In at 2.28 Å (5 O)", "Bader_charge_e": -0.92}], "from_the_chosen_site_Å": 0.72, "film's_change": {"furthest_move": "O by 1.25 Å", "move_over_0.5_Å": "6 O and 2 Ga", "bonds_broken": "1 In–O and 1 Ga–O", "bonds_made": "2 Ga–O and 2 Zn–O"}, "atoms_within_3.5_Å_xyz": "O 0.15 -0.32 -0.68; N -0.15 0.32 0.68; In -0.61 -1.91 0.52; Ga 1.09 0.55 -2.10; Zn -1.62 0.11 -1.85; Ga -1.28 1.88 1.13; In 1.49 1.02 1.84; O -2.47 -1.18 -0.55; O -0.39 1.79 -2.11; O 2.35 1.54 -1.11; O 1.28 -2.62 1.43; O -2.15 0.73 2.56; O -0.69 -0.69 -3.30", "its_own_atoms'_wavenumbers_cm⁻¹": [849, 582, 543, 432, 350, 278], "highest_filled_Kohn–Sham_level,_where_it's_over_the_valence_edge_and_lies_at_the_defect,_from_the_conduction_edge_eV": {"HSE06": -2.3, "DD-PBE0": -3.29, "HISS": -3.18, "HSE06, relaxed": -2.33}, "formation_energy_eV": {"r²SCAN": 5.4, "HSE06": 5.55, "DD-PBE0": 6.02, "HISS": 6.28, "HSE06, relaxed": 5.6}, "of_which_the_images'_correction_in_r²SCAN_eV": 0.06, "to_add_for_a_free_energy_eV": {"against": "1 bar of N₂ and 0.2 bar of O₂"}}, {"charge": "0", "starting_structures": "8, of which 1 shared their charge with a band, or had no bond to hold it", "its_anions": [{"atom": "N", "its_metals_(and_how_many_O_each_has)": "Ga at 1.94 Å (4 O), In at 2.13 Å (5 O), In at 2.25 Å (5 O)", "Bader_charge_e": -1.18, "spin": 0.75}], "atoms_with_at_least_0.1_of_the_hole's_spin": [{"atom": "N", "its_metals_(and_how_many_O_each_has)": "Ga at 1.94 Å (4 O), In at 2.13 Å (5 O), In at 2.25 Å (5 O)", "Bader_charge_e": -1.18, "spin": 0.75, "is_the_defect's_own_atom": true}], "from_the_chosen_site_Å": 0.18, "film's_change": {"furthest_move": "Ga by 0.31 Å"}, "atoms_within_3.5_Å_xyz": "N 0.00 0.00 0.00; Ga -1.09 1.53 0.46; In 1.80 0.52 1.00; In -0.45 -2.19 -0.23; Ga 1.23 -0.15 -2.28; O -1.97 0.42 1.83; O 0.27 -1.74 -2.17; O 0.88 -0.71 2.66; O 2.49 0.82 -1.32; O -0.11 1.05 -2.76; Ga -0.95 -0.76 2.81; O -0.18 2.50 1.76; O -2.36 -1.53 -1.32; O -0.62 2.94 -0.79; O -1.23 -2.35 1.72; Zn -1.51 -0.39 -2.78; O -2.80 1.67 -0.40; O 1.35 -3.05 0.76; O 2.12 2.67 0.67", "formation_energy_eV": {"r²SCAN": 4.8, "HSE06": 4.79, "DD-PBE0": 4.78, "HISS": 4.78, "HSE06, relaxed": 4.8}}, {"charge": "−1", "starting_structures": "25", "it_is": "a nitride ion", "its_anions": [{"atom": "N", "its_metals_(and_how_many_O_each_has)": "Ga at 1.93 Å (4 O), Ga at 1.98 Å (4 O), In at 2.10 Å (5 O), In at 2.19 Å (5 O)", "Bader_charge_e": -1.61}], "from_the_chosen_site_Å": 0.08, "film's_change": {"furthest_move": "O by 0.23 Å"}, "atoms_within_3.5_Å_xyz": "N 0.00 0.00 0.00; Ga -1.16 1.44 0.54; Ga 0.89 -0.02 -1.77; In 1.62 0.55 1.21; In -0.59 -2.11 -0.05; O -0.04 -1.70 -2.07; O 2.39 0.98 -1.18; O -2.11 0.40 1.95; O -0.30 1.11 -2.75; O 0.73 -0.69 2.88; O -0.71 2.92 -0.67; O -0.34 2.47 1.89; Zn -1.67 -0.40 -2.66; O -2.56 -1.49 -1.14; Ga -1.10 -0.75 2.97; O -1.39 -2.34 1.90; O -2.91 1.68 -0.25; O 1.20 -3.03 0.96; O 1.98 2.73 0.85", "its_own_atoms'_wavenumbers_cm⁻¹": [661, 581, 522], "highest_filled_Kohn–Sham_level,_where_it's_over_the_valence_edge_and_lies_at_the_defect,_from_the_conduction_edge_eV": {"HSE06": -2.12, "DD-PBE0": -3.1, "HISS": -2.96, "HSE06, relaxed": -2.2}, "formation_energy_eV": {"r²SCAN": 3.89, "HSE06": 3.58, "DD-PBE0": 3.17, "HISS": 3.3, "HSE06, relaxed": 3.55}, "of_which_the_images'_correction_in_r²SCAN_eV": 0.12, "to_add_for_a_free_energy_eV": {"against": "1 bar of N₂ and 0.2 bar of O₂", "100 °C": -0.04}}], "between_the_charges'_forms_in_r²SCAN_Å": {"+1 and 0": 0.8, "+1 and −1": 0.7, "0 and −1": 0.2}, "levels_from_the_conduction_edge_eV": {"(+1/−1)": {"r²SCAN": -0.75, "HSE06": -0.98, "DD-PBE0": -1.43, "HISS": -1.49, "HSE06, relaxed": -1.02}, "(+1/0)": {"r²SCAN": -0.6, "HSE06": -0.76, "DD-PBE0": -1.24, "HISS": -1.5, "HSE06, relaxed": -0.8}, "(0/−1)": {"r²SCAN": -0.91, "HSE06": -1.21, "DD-PBE0": -1.61, "HISS": -1.48, "HSE06, relaxed": -1.25}}, "those_levels_over_the_valence_edge_eV": {"(+1/−1)": {"r²SCAN": 0.65, "HSE06": 1.52, "DD-PBE0": 2.09, "HISS": 1.98, "HSE06, relaxed": 1.56}, "(+1/0)": {"r²SCAN": 0.8, "HSE06": 1.74, "DD-PBE0": 2.28, "HISS": 1.97, "HSE06, relaxed": 1.79}, "(0/−1)": {"r²SCAN": 0.49, "HSE06": 1.29, "DD-PBE0": 1.9, "HISS": 1.99, "HSE06, relaxed": 1.34}}, "correlation_energy_U,_the_second_electron's_level_less_the_first's_eV": {"r²SCAN": -0.31, "HSE06": -0.45, "DD-PBE0": -0.38, "HISS": 0.02, "HSE06, relaxed": -0.45}, "stablest_of_these_charges_at_the_conduction_edge,_before_any_hop": {"r²SCAN": "−1", "HSE06": "−1", "DD-PBE0": "−1", "HISS": "−1", "HSE06, relaxed": "−1"}, "those_methods_agree_on_it": true, "formation_energy_of_this_site's_bare_vacancy,_before_any_settling_elsewhere,_by_charge_eV": {"+2": {"r²SCAN": 3.89, "HSE06": 4.21, "DD-PBE0": 5.16, "HISS": 5.62, "HSE06, relaxed": 4.29}, "0": {"r²SCAN": 4.06, "HSE06": 3.89, "DD-PBE0": 3.97, "HISS": 4.39, "HSE06, relaxed": 3.88}}, "energy_of_filling_it_from_½N₂,_with_electrons_at_the_conduction_edge_eV": {"from charge 0 to −1": {"r²SCAN": -0.17, "HSE06": -0.31, "DD-PBE0": -0.8, "HISS": -1.08, "HSE06, relaxed": -0.33}, "from charge +2 to −1": {"r²SCAN": 0.01, "HSE06": -0.63, "DD-PBE0": -1.99, "HISS": -2.32, "HSE06, relaxed": -0.74}}, "note_on_the_runs": "A run of rough relaxations has up to four, with the time of all and the steps of the longest.", "run_times": ["rough r²SCAN relaxations of a search, in our DFT code, 34 runs (174 atoms): 93 to 1,326 s each on 4 vCPUs (AMD EPYC, Intel Xeon).", "relaxations with a learned potential, and not DFT, 2 runs (174 atoms): 6 s each on one shared H100.", "r²SCAN relaxation and single point, in our DFT code, 4 runs (174 atoms): 231 to 784 s each on 8 vCPUs (AMD EPYC, Intel Xeon).", "single points in HSE06, DD-PBE0, HISS, with the search for lower states, in our DFT code, 4 runs (174 atoms): 41 to 98 s each on one H100.", "HSE06 relaxation and single point, in our DFT code, 4 runs (174 atoms): 24 to 46 s each on one H100.", "r²SCAN force constants by finite differences, in our DFT code, 3 runs (174 atoms): 464 to 603 s each on 8 vCPUs (AMD EPYC, Intel Xeon).", "the molecule N₂ in each method, with its modes, in our DFT code (2 atoms): 356 s on 8 vCPUs (Intel Xeon).", "the molecule O₂ in each method, in our DFT code (2 atoms): 42 s on one H200.", "single points in r²SCAN, HSE06, DD-PBE0, HISS, with the search for lower states, in our DFT code (174 atoms): 132 s on one H100.", "single points in HSE06, with the search for lower states, in our DFT code (174 atoms): 39 s on one H100."]}